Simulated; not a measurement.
{"formula": "La2Ag2In3", "space_group": "C2/m", "property": "orbital make-up of the electronic states", "method": {"name": "r²SCAN, with Löwdin's projections of the states", "program": "our DFT code", "known_error": "In our tests on 61 crystals, our DFT code and VASP agreed within 0.05 eV on a centre and 1 point on a share nine times in ten, but another choice of orbitals often changes a share by 10 to 60% of itself, and typically moves a centre by 0.1 eV, or by 0.3 for an early metal's d and 0.7 for a metal's p."}, "notes": ["Our DFT code projects the states on free atoms' orbitals, made orthogonal by Löwdin's method, and our own script averages over energy, so counts and shares are approximate.", "A shell's centre is the mean energy of the middle 80% of its filled states, over all its element's atoms, and its marks are the means around their 10% and 90% points. Its count includes its share of the bonds, so a formally empty shell has one too.", "Energies are from the Fermi level, and states are counted down to −12 eV, or −17 for La 5d, In 5s and In 5p. A shell may have gaps between its marks, so its centre is a mean and needn't be a level. Weight in a distant band can pull a mark far out, and the centre too.", "Densities of states are of both spins, and are converged to about 5%, except beside narrow peaks and in dips. Those at the Fermi level are averaged over about 0.1 eV, so beside a steep edge they take in its tail.", "The rest of the states lies in shells that aren't named, such as most elements' outer s, or in no orbital, as between the atoms. Most metals' empty p shells aren't projected on, so their neighbours' counts and shares take in part of that weight.", "The d shell of La is wide enough to take in part of the neighbours' states, so its weight in the filled states and at the Fermi level can be too high.", "The f shell of La is empty in the free atom, so its count is mixed in from other states, and its weight in the filled states and at the Fermi level depends much on the projection.", "These states are calculated without spin–orbit coupling, which would split In 5p."], "values": {"filled_shells": {"La 5d": {"electrons_per_atom": 2.2, "centre_eV": -1.73, "lower_mark_eV": -5.7, "upper_mark_eV": -0.2}, "La 4f": {"electrons_per_atom": 0.1, "centre_eV": -1.37, "lower_mark_eV": -4.9, "upper_mark_eV": -0.1}, "Ag 4d": {"electrons_per_atom": 9.7, "centre_eV": -5.13, "lower_mark_eV": -5.6, "upper_mark_eV": -4.5}, "In 5s": {"electrons_per_atom": 1.2, "centre_eV": -5.74, "lower_mark_eV": -7.8, "upper_mark_eV": -1.8}, "In 5p": {"electrons_per_atom": 2.2, "centre_eV": -2.39, "lower_mark_eV": -6.0, "upper_mark_eV": -0.4}}, "states_at_the_fermi_level_per_eV_per_atom": 0.61, "mean_states_per_eV_per_atom_in_ranges_from_the_fermi_level": {"−1.5 to 0 eV": 0.63, "−0.3 to 0 eV": 0.66, "0 to 0.3 eV": 0.62, "0 to 1.5 eV": 0.56}, "shares_at_the_fermi_level_percent": {"La 5d": 47, "In 5p": 32, "La 4f": 5, "In 5s": 3, "Ag 4d": 3, "the rest": 10}, "states_at_the_fermi_level_per_eV_per_atom_of_its_element": {"La 5d": 1.01, "La 4f": 0.1, "Ag 4d": 0.065, "In 5s": 0.049, "In 5p": 0.46}}, "structure": {"cell": {"a": 11.242, "b": 4.755, "c": 7.305, "beta": 112.85}, "sites": [["La", "4i", 0.3469, 0, 0.2185], ["Ag", "4i", 0.3547, 0, 0.761], ["In", "2a", 0, 0, 0], ["In", "4i", 0.1066, 0, 0.4364]], "relaxed_in": "r²SCAN", "starting_structure": "a calculated one from the Alexandria database"}, "ground_state": {"method": "r²SCAN", "program": "our DFT code", "energy_above_hull_meV_per_atom": 75, "magnetic_order": "none"}, "notes_on_the_results": {"notes": ["Within 1.5 eV of the Fermi level the density of states, per eV and atom and averaged over about 0.1 eV, is highest (1.11) at the upper end of that range. Within 1.5 eV of the Fermi level it is lowest (0.36) at +1.20 eV."]}, "run_times": {"this_property": ["Our DFT code, r²SCAN single point with density of states (7 atoms, 384 k-points, 2,250-point k-mesh for the density of states): 32 s on 16 vCPUs (AMD EPYC)."]}}